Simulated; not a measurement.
{"formula": "LaNiSi3", "space_group": "I4mm", "property": "plasma frequency and Fermi velocity", "method": {"name": "r²SCAN", "program": "The DFT code and BoltzTraP2 26.3.1", "known_error": "In our tests on 28 metals, its plasma frequencies missed the measured ones by 13% in the median and were mostly too high, most of all in the magnets Fe and FeSn, at 1.7 and 2.6 times the measured."}, "notes": ["BoltzTraP2 interpolated the bands from 264 irreducible k-points. The sums over the Fermi surface are at 300 K, without spin–orbit coupling. The plasma frequency is Drude's, unscreened. All electrons are taken to have one mean free path λ, which isn't calculated. Correlations that make electrons heavier are left out."], "caution": "The crystal's structure or ground state is in some doubt; see the notes after the results.", "structure": {"cell": {"a": 4.224, "c": 9.497}, "sites": [["La", "2a", 0, 0, 0], ["Ni", "2a", 0, 0, 0.3469], ["Si", "2a", 0, 0, 0.5934], ["Si", "4b", 0, 0.5, 0.2437]], "relaxed_in": "r²SCAN", "starting_structure": "a calculated one from the Open Quantum Materials Database"}, "values": {"plasma_frequency_eV": 4.56, "rms_fermi_velocity_1e5_m_per_s": 8.1, "resistivity_times_mean_free_path_1e-16_ohm_m2": 20.1, "lowest_plasma_frequency_eV": 2.47, "highest_plasma_frequency_eV": 5.31, "resistivity_times_mean_free_path_along_best_axis_1e-16_ohm_m2": 15.4, "resistivity_times_mean_free_path_along_worst_axis_1e-16_ohm_m2": 52.4}, "ground_state": {"method": "r²SCAN", "program": "dft", "energy_above_hull_meV_per_atom": 1, "magnetic_order": "none"}, "notes_on_the_results": {"notes": ["The plasma frequency is 5.31 eV in the ab plane and 2.47 along c, with a root mean square of 4.56. On their own k-mesh, these sums have 0.21 states per eV and atom at the Fermi level.", "The resistivity times λ is 15.4 × 10⁻¹⁶ Ω m² in the ab plane and 52.4 along c, with a harmonic mean of 20.1.", "The remaining notes are on the crystal's structure and ground state.", "Learned potentials relaxed some other structures of this formula and put them higher, and DFT didn't calculate them, so one may still be lower."]}, "run_times": {"this_property": ["r²SCAN single point with band energies, 3 runs (5 atoms, 600 k-points): from 12 s (bands at 89 k-points) to 22 s (bands at 320 k-points) on 4 vCPUs (AMD EPYC), summing to 53 s.", "BoltzTraP2, band interpolation and Boltzmann transport, 2 runs (5 atoms): 11 s (3 bands, 89 irreducible k-points) and 14 s (5 bands, 264 irreducible k-points) on 4 vCPUs (AMD EPYC).", "Together these used 5.2 vCPU-minutes."]}}